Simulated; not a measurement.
{"formula": "Zr3Au2Al", "space_group": "P4/mmm", "property": "plasma frequency and Fermi velocity", "method": {"name": "r²SCAN", "program": "The DFT code and BoltzTraP2 26.3.1", "known_error": "In our tests on 28 metals, its plasma frequencies missed the measured ones by 13% in the median and were mostly too high, most of all in the magnets Fe and FeSn, at 1.7 and 2.6 times the measured."}, "notes": ["BoltzTraP2 interpolated the bands from 180 irreducible k-points. The sums over the Fermi surface are at 300 K, without spin–orbit coupling. The plasma frequency is Drude's, unscreened. All electrons are taken to have one mean free path λ, which isn't calculated. Correlations that make electrons heavier are left out."], "values": {"plasma_frequency_eV": 5.11, "rms_fermi_velocity_1e5_m_per_s": 5.11, "resistivity_times_mean_free_path_1e-16_ohm_m2": 10.6, "lowest_plasma_frequency_eV": 3.44, "highest_plasma_frequency_eV": 5.77, "resistivity_times_mean_free_path_along_best_axis_1e-16_ohm_m2": 7.95, "resistivity_times_mean_free_path_along_worst_axis_1e-16_ohm_m2": 30.7}, "structure": {"cell": {"a": 3.064, "c": 12.354}, "sites": [["Zr", "1a", 0, 0, 0], ["Zr", "2g", 0, 0, 0.3351], ["Au", "2h", 0.5, 0.5, 0.1662], ["Al", "1d", 0.5, 0.5, 0.5]], "relaxed_in": "r²SCAN", "starting_structure": "a calculated one from the Alexandria database"}, "ground_state": {"method": "r²SCAN", "program": "dft", "energy_above_hull_meV_per_atom": 61, "magnetic_order": "none"}, "notes_on_the_results": {"notes": ["The plasma frequency is 5.77 eV in the ab plane and 3.44 along c, with a root mean square of 5.11. On their own k-mesh, these sums have 0.74 states per eV and atom at the Fermi level.", "The resistivity times λ is 7.95 × 10⁻¹⁶ Ω m² in the ab plane and 30.7 along c, with a harmonic mean of 10.6."]}, "run_times": {"this_property": ["r²SCAN single point with band energies, 2 runs (6 atoms, 392 k-points): 11 s (bands at 84 k-points) and 14 s (bands at 180 k-points) on 4 vCPUs (AMD EPYC).", "r²SCAN single point with band energies (6 atoms, 392 k-points, bands at 320 k-points): 9 s on 16 vCPUs (AMD EPYC).", "BoltzTraP2, band interpolation and Boltzmann transport, 2 runs (6 atoms, 6 bands): 6 s (180 irreducible k-points) and 7 s (84 irreducible k-points) on 4 vCPUs (AMD EPYC).", "Together these used 4.9 vCPU-minutes."]}}